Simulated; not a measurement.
{"formula": "K3BAs2", "space_group": "C2/c", "property": "point defect", "of": {"defect": "B on As's site"}, "method": {"name": "r²SCAN+rVV10 supercell at one k-point, searched from several starting structures in PBEsol, corrected for its size, and set against HSE06's band edges", "program": "VASP 6.6.1, with our DFT code for the band edges and the permittivity, and pydefect 0.10.1 for the correction", "known_error": "This sort of defect wasn't checked systematically, but donors' levels deeper than 0.1 eV were 0.4 eV from measured ones on average, and anion vacancies' 0.6 eV, and localised holes were up to 0.8 eV too deep; formation energies were 0.5 eV off for Schottky and Frenkel pairs, nearly all in halides, and a like calculation of neutral oxygen vacancies was 0.8 eV off."}, "notes": ["Charges from +2 to −2 were calculated, in a supercell of 48 atoms whose images lie 10.5 Å apart. There, at one mean-value k-point, away from Γ, VASP relaxed 14 defect structures with PBEsol, and then, with r²SCAN+rVV10, the best at each charge that the defect held. A relaxation stops, often at its first step in the second functional, once it is predicted to gain under 4 meV more in the first or 8 meV in the second, and that gain is counted. One that runs out of steps may have up to 50 meV left. The size correction (after Kumagai and Oba) uses a static permittivity of 6.6 to 11.4 by axis.", "Each charge's spin was chosen at a k-point that splits degenerate levels, and in PBEsol unless another came close there, so a higher one may be the true one. Only the nearest neighbours are listed, so longer bonds may be left out.", "The remaining notes are on the crystal's structure and ground state.", "The gap in r²SCAN+rVV10 is typically 20 to 30% too narrow, by our tests."], "caution": "Some of these results are doubtful; see the notes after them.", "values": {"host_band_gap_eV": 2.1, "stable_charges": [0, -1], "transition_levels": [{"charges": "0/-1", "above_valence_band_eV": null, "below_conduction_band_eV": null}], "formation_energy_with_fermi_level_at_valence_band_top_eV": {"0": 3.04, "-1": 4.29, "-2": 6.79}, "formation_energy_with_fermi_level_in_mid_gap_eV": 3.04, "growth_for_these_energies": {"favours_the_defect": "most", "chemical_potentials_from_elements_at_0_K_eV": {"B": -0.07, "As": -1.03}, "in_equilibrium_with": ["solid B₆As from the Materials Project", "solid K₃As from the Materials Project"]}, "opposite_growth": {"chemical_potentials_from_elements_at_0_K_eV": {"B": -0.12, "As": -0.76}, "in_equilibrium_with": ["solid B₆As from the Materials Project", "solid K₅As₄ from the Materials Project"], "adds_to_formation_energy_eV": 0.31}, "unpaired_electrons": {"0": 2, "-1": 1}}, "structure": {"cell": {"a": 9.483, "b": 8.987, "c": 9.194, "beta": 111.88}, "sites": [["K", "4e", 0, 0.1475, 0.25], ["K", "8f", 0.2025, 0.4467, 0.982], ["B", "4e", 0, 0.7838, 0.25], ["As", "8f", 0.1324, 0.2214, 0.6424]], "relaxed_in": "r²SCAN+rVV10", "starting_structure": "a calculated one from the Materials Project"}, "ground_state": {"method": "r²SCAN+rVV10", "program": "our DFT code", "energy_above_hull_meV_per_atom": 0, "magnetic_order": "none"}, "notes_on_the_results": {"notes": ["Aligned by the mean electrostatic potential, HSE06's valence-band top lies 0.16 eV below r²SCAN+rVV10's, and its conduction-band bottom 0.14 eV above r²SCAN+rVV10's, whose gap is 1.81 eV with the supercell's settings. Unless it is said below, a deep level stays put while those edges move, so its depth changes by that edge's shift.", "The level (0/−1) isn't settled, since if the localised hole comes out too deep, it comes out too near the valence band. The crossing (0/−2) doesn't depend on that, and lies 1.87 eV above the valence-band top.", "At a charge of −2, it has 1 B at 1.53 Å, where As had 1 B at 1.87 Å. At a charge of 0, with two unpaired electrons and 66% of the atoms' spin on one B and one As, it has 1 B at 1.58 Å, where As had 1 B at 1.87 Å. At a charge of −1 the defect has the localised hole. 25% of its orbital is on one B, with 16% on one As, 14% on another B and 15% in all on two K nearby. The first B's bond to B, of 1.53 Å, lengthens by 0.02 Å. Farther out, three K at 3.18 to 3.95 Å move most, by 0.08 Å outwards.", "These numbers aren't settled, and are only for information. Counted from the valence-band top, the runs put the level (0/−1) at 1.25 eV."]}, "run_times": {"this_property": ["Our DFT code, r²SCAN single point, 2 runs (12 atoms): 8 s (32 k-points) and 21 s (128 k-points) on 4 vCPUs (AMD EPYC).", "Our DFT code, r²SCAN single point with band energies (12 atoms, 32 k-points, bands at 72 k-points): 10 s on 16 vCPUs (AMD EPYC).", "Our DFT code, r²SCAN single point with band energies, 2 runs (12 atoms, 32 k-points): 11 s (bands at 15 k-points) and 15 s (bands at 21 k-points) on 4 vCPUs (AMD EPYC).", "Our DFT code, HSE06 single point with band energies (12 atoms, 45 k-points, bands at 4 k-points): 2.8 min on 16 vCPUs (AMD EPYC).", "Our DFT code, r²SCAN single point with band energies (12 atoms, 75 k-points, bands at 4 k-points): 11 s on 4 vCPUs (AMD EPYC).", "Our DFT code, r²SCAN DFPT Γ-point phonons, permittivity and Born charges with their ground state (12 atoms, 45 k-points, further k-points of its own for the field's response): 36 s on 16 vCPUs (AMD EPYC).", "pydefect, finite-size charge corrections, 20 runs: 2 to 4 s each on 4 vCPUs, summing to 49 s.", "Its runs, timed or not, include those on the perfect crystal, and any on an element, but not those behind its hull of competing phases."]}}